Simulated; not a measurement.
{"formula": "PtTiS4", "space_group": "P2/m", "property": "spin–orbit splittings at the band edges", "method": {"name": "r²SCAN with spin–orbit coupling", "program": "dft", "known_error": "In our tests on 11 semiconductors with no atom heavier than tellurium, r²SCAN's split-off energies were typically 5% under the measured ones (in Carrier and Wei, arXiv:cond-mat/0403409), while its gaps are usually too narrow, and its spin splittings have had only one test against measurement (Sakano et al., arXiv:1205.3005)."}, "notes": ["The bands, and so the gap, were made self-consistent with spin–orbit coupling, with no atom moved.", "The crystal has an inversion, which with time reversal keeps every level twofold, so no band's spins are split.", "Coordinates of k are in the reciprocal axes of the conventional cell."], "caution": "The crystal's structure or ground state is in some doubt; see the notes after the results.", "values": {"r²SCAN_gap_without_the_coupling_eV": 0.67, "r²SCAN_gap_with_the_coupling_eV": 0.68, "valence_top_at": "Γ", "conduction_bottom_at": "zone-boundary point k = (0.5, 0.5, 0)", "valence_split_off_energy_eV": 0.16, "valence_spin_splitting_meV": 0, "valence_spin_splitting_coefficient_α_eV_Å": 0, "conduction_spin_splitting_meV": 0, "conduction_spin_splitting_coefficient_α_eV_Å": 0}, "structure": {"cell": {"a": 5.841, "b": 3.485, "c": 5.698, "beta": 88.66}, "sites": [["Pt", "1a", 0, 0, 0], ["Ti", "1e", 0.5, 0.5, 0], ["S", "2m", 0.3298, 0, 0.2475], ["S", "2n", 0.1619, 0.5, 0.7609]], "relaxed_in": "r²SCAN+rVV10", "starting_structure": "a calculated one from the Open Quantum Materials Database"}, "ground_state": {"method": "r²SCAN+rVV10", "program": "dft", "energy_above_hull_meV_per_atom": 79, "magnetic_order": "none"}, "notes_on_the_results": {"notes": ["Without the coupling, the valence edge at Γ has three levels within 248 meV. With it, the second pair of levels there lies 169 meV lower than the first, and the third 314 meV lower. That fits one threefold level which the crystal field has split, with a split-off energy of 160 meV, though the levels' orbitals weren't examined.", "Without the coupling, the conduction edge isn't a threefold level that lies clear of the other bands, so it gets no split-off energy.", "The remaining notes are on the crystal's structure and ground state.", "The crystal's relaxation moved far from the starting structure.", "At its size, the gap in r²SCAN+rVV10 is typically 20 to 40% too narrow, by our tests, and can be under half the real one."]}, "run_times": {"this_property": ["r²SCAN single point, 2 runs (6 atoms): 5 s (72 k-points) and 8 s (320 k-points) on 4 vCPUs (AMD EPYC).", "r²SCAN single point with band energies (6 atoms, 192 k-points, bands at 312 k-points): 6 s on 16 vCPUs (AMD EPYC).", "r²SCAN single point with band energies, 2 runs (6 atoms, 192 k-points): 6 s (bands at 25 k-points) and 7 s (bands at 45 k-points) on 4 vCPUs (AMD EPYC).", "r²SCAN+SOC single point with band energies (6 atoms, 128 k-points, with a search for the band edges over many further k-points): 6 s on 16 vCPUs (AMD EPYC).", "Together these used 4.9 vCPU-minutes."]}}